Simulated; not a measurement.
{"material": "amorphous Zr₀.₈La₀.₂O₁.₉ on monolayer WSe₂", "family": "amorphous insulators on monolayer channels", "design": {"channel": "WSe2", "host": "Zr", "guest": "La", "share": 0.2, "nitrogen": 0}, "what": "one periodic stack of amorphous Zr₀.₈La₀.₂O₁.₉ and monolayer WSe₂, with two interfaces", "formula": "La8W12Zr32H8O80Se24", "method": "A stack is periodic, with one perfect trigonal prismatic sheet of 12 formula units between the two faces of a film of the insulator. The film was melted and quenched alone by the learned potential PET-MAD, with every mass set to 25 u, and four hydrogens on each face, which extra anions balance (two H₂O in an oxide). Restraints kept it within 21 Å, the anions apart, and each hydrogen on an anion near its face. That potential, with D3's dispersion, laid the sheet on the film and set the stack's height. Then r²SCAN+rVV10 relaxed its atoms for up to about eight steps at Γ, and r²SCAN at one other k-point lined up the sheet and the film's middle by the potentials at their atoms. The insulator's edges are medians over 6 cells of the glass alone, which PET-MAD quenched and r²SCAN relaxed. They are from PBE0 with 1/ε∞ of exact exchange, in one snapshot of PET-MAD's zero-point and 300 K vibrations. The sheet is cut from the 2H crystal, as r²SCAN+rVV10 relaxes that. Its edges are the free sheet's in HSE06, each moved as spin–orbit coupling moves r²SCAN's. The code is our DFT code, but for the crystal, the spin–orbit shifts and the glass's ε∞, which are VASP's.", "check_against_measurements": {"summary": "This method failed its check, against 20 barriers for holes by photoemission on MoS₂ and WS₂ of one or more layers. A change of insulator was 1.31 eV off (root mean square), where 0.5 was allowed and predicting no change gives 1.28. The values were 1.0 eV off, and the worst, one each of TiO₂ and ZnO, 2.5 eV. Three changes of channel on silica were 0.95 eV off, against 0.57. Six conduction edges by internal photoemission were from 0.4 eV too low to 1.4 eV too high. These figures are from before hydrogen was tethered to the anions in the melt. The channel's gap, which the barrier for electrons subtracts, is unchecked, as are the density, the permittivity and the bonds.", "properties": {}}, "caveats": ["The barriers rest on the dipoles of the film's faces, which the potential and the assumed amount of hydrogen set, and the standard errors leave that out. The potential feels no long-range field, and nothing keeps a film unpolarised. So a stack's barriers are for the film's middle, between faces whose own can differ by 2 eV. An insulator that is grown on a sheet may meet it quite differently, and its screening of the sheet's gap isn't included.", "A stack has a gap if r²SCAN gives it over 0.3 eV at its one k-point. The others are averaged in, and the mean is unsound if they are the majority.", "By our own rule, a cell is partly crystallised if its cations' strongest Bragg peak is over half a perfect crystal's. Glassy ones have 0.15 to 0.4 of it, and some lie between.", "The hybrid's gaps of these glasses can miss those of real films by about 2 eV either way. Silica's is 9.9 eV against a measured 8.9 (Afanas'ev and Stesmans, 2000).", "The quick quench leaves defects in some films, such as molecules of water, or silicon with under four anions."], "this_stack": {"electron_barrier_ev": 1.504, "hole_barrier_ev": 2.444, "r2scan_gap_at_one_k_point_ev": 2.281}, "mean_of_all_stacks": {"electron_barrier_ev": 1.833, "hole_barrier_ev": 2.112, "percent_with_a_gap": 100.0}, "partly_crystallised": false, "strongest_bragg_peak_of_the_cations": 0.305, "closest_pair_across_without_hydrogen": {"atoms": "Se–O", "angstrom": 3.08}, "hydrogens_on_no_anion": 0, "oxygens_with_two_or_more_hydrogens": 0, "quench_ps": 14.4, "structure_from_learned_potential": {"lattice_angstrom": [[11.424, 0.0, 0.0], [-5.712, 9.894, 0.0], [0.0, 0.0, 26.366]], "sites_fractional": [["W", 0.1775, 0.6601, 0.0582], ["Se", 0.8444, 0.3264, 0.9945], ["Se", 0.8451, 0.3245, 0.1194], ["W", 0.3443, 0.9926, 0.0591], ["Se", 0.0111, 0.6609, 0.9953], ["Se", 0.0105, 0.6581, 0.1217], ["W", 0.1775, 0.1594, 0.0588], ["Se", 0.8433, 0.8253, 0.997], ["Se", 0.8439, 0.8263, 0.122], ["W", 0.3448, 0.4928, 0.0582], ["Se", 0.0112, 0.1576, 0.9949], ["Se", 0.0105, 0.1598, 0.1213], ["W", 0.5105, 0.8261, 0.0586], ["Se", 0.1786, 0.4936, 0.9948], ["Se", 0.1773, 0.4922, 0.1199], ["W", 0.5108, 0.3267, 0.0585], ["Se", 0.1778, 0.9925, 0.9962], ["Se", 0.1778, 0.9932, 0.1224], ["W", 0.6761, 0.6589, 0.0591], ["Se", 0.3439, 0.3253, 0.9953], ["Se", 0.3445, 0.3266, 0.1219], ["W", 0.8438, 0.9932, 0.0586], ["Se", 0.5113, 0.6598, 0.9955], ["Se", 0.5096, 0.6591, 0.1219], ["W", 0.6777, 0.1579, 0.0573], ["Se", 0.3446, 0.8271, 0.9955], ["Se", 0.3435, 0.8255, 0.1219], ["W", 0.8448, 0.4932, 0.058], ["Se", 0.5097, 0.1592, 0.9953], ["Se", 0.5138, 0.161, 0.1209], ["W", 0.0115, 0.8261, 0.0592], ["Se", 0.6774, 0.4932, 0.9956], ["Se", 0.6784, 0.4925, 0.1214], ["W", 0.0115, 0.3249, 0.0572], ["Se", 0.6773, 0.9911, 0.9948], ["Se", 0.6771, 0.9931, 0.1215], ["O", 0.8123, 0.9372, 0.5824], ["Zr", 0.0785, 0.7442, 0.5996], ["O", 0.7709, 0.7406, 0.7149], ["Zr", 0.7518, 0.9675, 0.4601], ["La", 0.4626, 0.0448, 0.3383], ["O", 0.6632, 0.0372, 0.5136], ["Zr", 0.3773, 0.2358, 0.546], ["O", 0.1384, 0.384, 0.3704], ["O", 0.7621, 0.3421, 0.6192], ["O", 0.9197, 0.9653, 0.6721], ["Zr", 0.6523, 0.2575, 0.2351], ["Zr", 0.8792, 0.64, 0.7347], ["O", 0.4587, 0.2599, 0.474], ["O", 0.8927, 0.2014, 0.307], ["Zr", 0.9406, 0.4699, 0.6556], ["O", 0.2794, 0.1072, 0.6052], ["O", 0.4427, 0.8589, 0.634], ["Zr", 0.1164, 0.3517, 0.5806], ["O", 0.9489, 0.1174, 0.4888], ["O", 0.5554, 0.9164, 0.4262], ["O", 0.7946, 0.4352, 0.7087], ["O", 0.3409, 0.7637, 0.7257], ["O", 0.5112, 0.1369, 0.6649], ["O", 0.9157, 0.665, 0.6555], ["O", 0.6165, 0.8344, 0.7537], ["Zr", 0.7122, 0.6601, 0.5016], ["O", 0.9511, 0.3957, 0.4293], ["O", 0.6271, 0.2054, 0.4075], ["Zr", 0.3797, 0.9995, 0.614], ["O", 0.2255, 0.1062, 0.8262], ["Zr", 0.3244, 0.6645, 0.6572], ["O", 0.0938, 0.0987, 0.3939], ["Zr", 0.6135, 0.3478, 0.6662], ["Zr", 0.8706, 0.1081, 0.6357], ["O", 0.5901, 0.7252, 0.6177], ["O", 0.665, 0.2443, 0.3086], ["O", 0.8503, 0.1369, 0.4022], ["Zr", 0.6593, 0.3774, 0.4437], ["O", 0.0608, 0.147, 0.6024], ["O", 0.7709, 0.6485, 0.5705], ["Zr", 0.8137, 0.9277, 0.7434], ["O", 0.1019, 0.4052, 0.5072], ["O", 0.177, 0.8239, 0.8222], ["O", 0.5363, 0.0477, 0.2399], ["O", 0.5134, 0.3504, 0.5996], ["O", 0.9128, 0.9745, 0.8072], ["O", 0.3582, 0.6209, 0.4078], ["O", 0.7371, 0.8571, 0.3949], ["Zr", 0.8317, 0.0161, 0.339], ["La", 0.5506, 0.9841, 0.7179], ["Zr", 0.3437, 0.1858, 0.7643], ["O", 0.6353, 0.7923, 0.5017], ["O", 0.6238, 0.5391, 0.6615], ["Zr", 0.2812, 0.18, 0.4284], ["Zr", 0.9706, 0.5166, 0.4935], ["La", 0.1432, 0.6371, 0.3776], ["O", 0.2059, 0.1496, 0.713], ["O", 0.6183, 0.5399, 0.4373], ["O", 0.8314, 0.4123, 0.2227], ["O", 0.3838, 0.3777, 0.7992], ["Zr", 0.2012, 0.8166, 0.743], ["Zr", 0.0816, 0.3651, 0.2932], ["O", 0.2844, 0.0107, 0.4043], ["O", 0.794, 0.0812, 0.7091], ["O", 0.734, 0.5745, 0.792], ["La", 0.3466, 0.587, 0.4963], ["Zr", 0.5204, 0.7854, 0.3679], ["O", 0.0429, 0.6206, 0.7371], ["O", 0.9889, 0.5504, 0.5711], ["O", 0.0215, 0.7576, 0.3678], ["O", 0.1408, 0.6375, 0.6473], ["O", 0.7665, 0.4574, 0.3784], ["O", 0.2411, 0.8662, 0.5612], ["O", 0.9004, 0.2336, 0.57], ["O", 0.8779, 0.8591, 0.4851], ["O", 0.7554, 0.3395, 0.5027], ["O", 0.1483, 0.6568, 0.4656], ["O", 0.5157, 0.3072, 0.2311], ["Zr", 0.3559, 0.4579, 0.3696], ["O", 0.0176, 0.3444, 0.6508], ["Zr", 0.4715, 0.5093, 0.6081], ["O", 0.2907, 0.4246, 0.2961], ["O", 0.642, 0.9407, 0.3174], ["O", 0.5145, 0.3349, 0.7312], ["La", 0.5375, 0.5697, 0.7439], ["Zr", 0.8156, 0.3048, 0.3616], ["O", 0.9976, 0.8499, 0.8934], ["Zr", 0.048, 0.283, 0.439], ["Zr", 0.058, 0.9342, 0.8262], ["O", 0.2616, 0.3521, 0.4441], ["O", 0.9251, 0.914, 0.3178], ["Zr", 0.1223, 0.0343, 0.6539], ["La", 0.4191, 0.9581, 0.481], ["O", 0.2898, 0.3419, 0.5692], ["Zr", 0.1036, 0.9506, 0.3513], ["O", 0.1956, 0.1004, 0.504], ["O", 0.4251, 0.8033, 0.5308], ["O", 0.1966, 0.8956, 0.6643], ["O", 0.5143, 0.5443, 0.5332], ["La", 0.7709, 0.6607, 0.3686], ["Zr", 0.7925, 0.7554, 0.6313], ["La", 0.3208, 0.2478, 0.2686], ["O", 0.2871, 0.5503, 0.5904], ["O", 0.3833, 0.2933, 0.3642], ["O", 0.0072, 0.8792, 0.5935], ["Zr", 0.5979, 0.8741, 0.5708], ["O", 0.8445, 0.584, 0.4731], ["O", 0.3686, 0.0181, 0.7556], ["O", 0.0983, 0.2136, 0.2483], ["O", 0.5399, 0.6203, 0.3454], ["O", 0.4891, 0.1156, 0.5534], ["O", 0.3835, 0.5324, 0.6789], ["O", 0.6766, 0.0517, 0.6153], ["O", 0.363, 0.8109, 0.3446], ["Zr", 0.717, 0.2091, 0.5586], ["O", 0.2541, 0.0335, 0.3011], ["Zr", 0.9994, 0.0012, 0.5331], ["O", 0.0259, 0.8404, 0.7546], ["O", 0.1049, 0.4972, 0.2377], ["O", 0.9813, 0.4582, 0.3265], ["H", 0.9293, 0.4565, 0.2261], ["H", 0.5727, 0.99, 0.2488], ["H", 0.0208, 0.1402, 0.2323], ["H", 0.1626, 0.5124, 0.2089], ["H", 0.7084, 0.4939, 0.8113], ["H", 0.3213, 0.3629, 0.8262], ["H", 0.2529, 0.859, 0.8448], ["H", 0.922, 0.8352, 0.9139]]}, "structure_after_r2scan": {"lattice_angstrom": [[11.424, 0.0, 0.0], [-5.712, 9.894, 0.0], [0.0, 0.0, 26.366]], "sites_fractional": [["W", 0.1968, 0.6211, 0.0548], ["Se", 0.8639, 0.2876, 0.9909], ["Se", 0.866, 0.287, 0.1173], ["W", 0.3645, 0.9548, 0.0558], ["Se", 0.0305, 0.6216, 0.9914], ["Se", 0.0302, 0.6195, 0.1188], ["W", 0.1973, 0.1199, 0.0549], ["Se", 0.8635, 0.7867, 0.993], ["Se", 0.8637, 0.7874, 0.1185], ["W", 0.3646, 0.4542, 0.0543], ["Se", 0.0309, 0.119, 0.9909], ["Se", 0.0305, 0.1209, 0.1178], ["W", 0.5304, 0.7872, 0.055], ["Se", 0.1979, 0.4551, 0.991], ["Se", 0.1976, 0.4533, 0.1169], ["W", 0.5313, 0.2882, 0.055], ["Se", 0.1979, 0.9532, 0.992], ["Se", 0.1977, 0.9544, 0.1191], ["W", 0.6963, 0.6202, 0.0552], ["Se", 0.364, 0.2865, 0.9914], ["Se", 0.3639, 0.2876, 0.1181], ["W", 0.864, 0.9544, 0.0549], ["Se", 0.5311, 0.6213, 0.9913], ["Se", 0.5296, 0.6201, 0.1184], ["W", 0.6982, 0.1208, 0.0545], ["Se", 0.364, 0.7886, 0.992], ["Se", 0.3636, 0.7868, 0.1186], ["W", 0.8643, 0.4543, 0.0548], ["Se", 0.5302, 0.1207, 0.9919], ["Se", 0.5335, 0.1233, 0.1186], ["W", 0.0315, 0.7872, 0.0555], ["Se", 0.6973, 0.4544, 0.9915], ["Se", 0.6978, 0.4546, 0.1181], ["W", 0.0309, 0.2864, 0.0537], ["Se", 0.6971, 0.9536, 0.9914], ["Se", 0.6973, 0.9538, 0.1181], ["O", 0.8196, 0.9514, 0.586], ["Zr", 0.069, 0.7555, 0.6026], ["O", 0.7747, 0.7654, 0.7185], ["Zr", 0.7209, 0.0114, 0.4561], ["La", 0.4496, 0.0597, 0.3459], ["O", 0.6489, 0.0483, 0.5202], ["Zr", 0.3744, 0.2538, 0.5487], ["O", 0.1197, 0.3865, 0.3685], ["O", 0.769, 0.354, 0.6261], ["O", 0.9254, 0.9894, 0.6774], ["Zr", 0.6305, 0.2549, 0.2374], ["Zr", 0.8642, 0.6438, 0.7372], ["O", 0.4604, 0.2986, 0.4764], ["O", 0.8714, 0.217, 0.305], ["Zr", 0.9482, 0.4872, 0.6642], ["O", 0.2848, 0.1324, 0.6092], ["O", 0.4324, 0.8682, 0.6292], ["Zr", 0.1085, 0.362, 0.583], ["O", 0.9306, 0.1176, 0.4842], ["O", 0.5272, 0.9436, 0.4238], ["O", 0.7917, 0.4454, 0.7129], ["O", 0.3465, 0.7521, 0.7231], ["O", 0.5231, 0.1471, 0.6553], ["O", 0.91, 0.679, 0.6593], ["O", 0.6253, 0.856, 0.7608], ["Zr", 0.7325, 0.6912, 0.5066], ["O", 0.947, 0.4138, 0.4302], ["O", 0.6336, 0.2332, 0.4117], ["Zr", 0.371, 0.0095, 0.6137], ["O", 0.2475, 0.0962, 0.8292], ["Zr", 0.3237, 0.6735, 0.6504], ["O", 0.0903, 0.1228, 0.3997], ["Zr", 0.6165, 0.3541, 0.6709], ["Zr", 0.87, 0.1243, 0.6392], ["O", 0.6032, 0.758, 0.6333], ["O", 0.6476, 0.2638, 0.3117], ["O", 0.8381, 0.1593, 0.3991], ["Zr", 0.6651, 0.3999, 0.4509], ["O", 0.0668, 0.1669, 0.6046], ["O", 0.7386, 0.6514, 0.5813], ["Zr", 0.8229, 0.9528, 0.7492], ["O", 0.0846, 0.4019, 0.5078], ["O", 0.1866, 0.811, 0.8138], ["O", 0.513, 0.0503, 0.2464], ["O", 0.5304, 0.3727, 0.5973], ["O", 0.9359, 0.9821, 0.8088], ["O", 0.3415, 0.6342, 0.4087], ["O", 0.7152, 0.882, 0.3956], ["Zr", 0.8105, 0.0306, 0.3369], ["La", 0.5513, 0.9888, 0.7125], ["Zr", 0.3506, 0.1785, 0.7649], ["O", 0.697, 0.8556, 0.4986], ["O", 0.6161, 0.5366, 0.6746], ["Zr", 0.282, 0.2053, 0.4317], ["Zr", 0.9678, 0.5169, 0.5008], ["La", 0.1221, 0.6493, 0.3812], ["O", 0.2081, 0.1518, 0.7171], ["O", 0.6302, 0.5757, 0.4452], ["O", 0.8104, 0.3949, 0.2165], ["O", 0.3895, 0.387, 0.7847], ["Zr", 0.1946, 0.8, 0.733], ["Zr", 0.0647, 0.3765, 0.2913], ["O", 0.2766, 0.0294, 0.4108], ["O", 0.7971, 0.1015, 0.7134], ["O", 0.7018, 0.5698, 0.7877], ["La", 0.3302, 0.5826, 0.4991], ["Zr", 0.5004, 0.7983, 0.3694], ["O", 0.0238, 0.6057, 0.7369], ["O", 0.9865, 0.5608, 0.5777], ["O", 0.008, 0.7774, 0.3732], ["O", 0.1439, 0.6701, 0.6558], ["O", 0.7646, 0.4848, 0.3835], ["O", 0.2293, 0.8727, 0.561], ["O", 0.8917, 0.2417, 0.574], ["O", 0.9245, 0.8492, 0.4959], ["O", 0.7525, 0.3388, 0.5088], ["O", 0.1422, 0.6708, 0.4724], ["O", 0.4976, 0.3084, 0.2287], ["Zr", 0.336, 0.4711, 0.3684], ["O", 0.0202, 0.3582, 0.6541], ["Zr", 0.5092, 0.5393, 0.6093], ["O", 0.2759, 0.4404, 0.2946], ["O", 0.6201, 0.9486, 0.3158], ["O", 0.5358, 0.2968, 0.7395], ["La", 0.5321, 0.612, 0.7418], ["Zr", 0.8054, 0.3277, 0.3621], ["O", 0.0, 0.8256, 0.8886], ["Zr", 0.0374, 0.2902, 0.4376], ["Zr", 0.0749, 0.9275, 0.8251], ["O", 0.2528, 0.3719, 0.4432], ["O", 0.9122, 0.9329, 0.3225], ["Zr", 0.124, 0.0534, 0.6554], ["La", 0.3603, 0.9318, 0.485], ["O", 0.3143, 0.3897, 0.5657], ["Zr", 0.0902, 0.9707, 0.3569], ["O", 0.1944, 0.1289, 0.5068], ["O", 0.4311, 0.8058, 0.5268], ["O", 0.1925, 0.9101, 0.6622], ["O", 0.534, 0.6393, 0.5421], ["La", 0.7538, 0.6805, 0.3702], ["Zr", 0.8042, 0.788, 0.6377], ["La", 0.3084, 0.2604, 0.2693], ["O", 0.2404, 0.5642, 0.5866], ["O", 0.3739, 0.3133, 0.3651], ["O", 0.0032, 0.8943, 0.5986], ["Zr", 0.604, 0.8741, 0.5676], ["O", 0.8347, 0.5796, 0.4855], ["O", 0.3596, 0.0034, 0.745], ["O", 0.0818, 0.2165, 0.2522], ["O", 0.5249, 0.6355, 0.3476], ["O", 0.4692, 0.1199, 0.5503], ["O", 0.3832, 0.5383, 0.6676], ["O", 0.6753, 0.0496, 0.6192], ["O", 0.3422, 0.8229, 0.3469], ["Zr", 0.6986, 0.2147, 0.5676], ["O", 0.2412, 0.0508, 0.3076], ["Zr", 0.9883, 0.0149, 0.5323], ["O", 0.0286, 0.8339, 0.7543], ["O", 0.0837, 0.4937, 0.2313], ["O", 0.9743, 0.4782, 0.3258], ["H", 0.9092, 0.4448, 0.2176], ["H", 0.5471, 0.9914, 0.2573], ["H", 0.007, 0.1433, 0.2348], ["H", 0.143, 0.5136, 0.2029], ["H", 0.6483, 0.4713, 0.7899], ["H", 0.3191, 0.3795, 0.8069], ["H", 0.2679, 0.8416, 0.8332], ["H", 0.9082, 0.7798, 0.9008]]}, "definitions": "The barrier for holes is the channel's valence edge less the insulator's, and that for electrons is the insulator's conduction edge less the channel's. By our own rule, the glass's valence edge passes over one filled level for every 20 anions, which in oxides usually puts it 0.2 to 0.7 eV under the highest, and with nitrogen can put it further. Its conduction edge passes over up to as many empty levels that are spread over fewer than ten atoms.", "run_times": ["r²SCAN and HSE06 on the channel in our DFT code, 2 runs (3 to 12 atoms): 24 to 45 s each on 16 vCPUs (AMD EPYC, Intel Xeon).", "melt, quench and vibrations of the glass with PET-MAD, 6 runs (87 atoms): 1,608 to 2,473 s each on 4 vCPUs (AMD EPYC).", "r²SCAN relaxation of the glass in our DFT code, 6 runs (87 atoms): 138 to 310 s each on 16 vCPUs (AMD EPYC, Intel Xeon).", "levels of the glass in our DFT code, once with HSE06 and twice with dielectric-dependent PBE0, 6 runs (87 atoms): 218 to 367 s each on 16 vCPUs (AMD EPYC, Intel Xeon).", "melt and quench of the film with PET-MAD, 16 runs (128 atoms): 1,091 to 3,009 s each on 4 vCPUs (AMD EPYC, Intel Xeon).", "relaxation of the sheet on the film with PET-MAD and D3, 16 runs (164 atoms): 235 to 775 s each on 4 vCPUs (AMD EPYC, Intel Xeon).", "r²SCAN+rVV10 relaxation of the stack in our DFT code, 16 runs (164 atoms): 88 to 210 s each on 16 vCPUs (AMD EPYC, Intel Xeon)."]}